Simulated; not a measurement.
{"property": "formation energy and charge levels of a defect in a 2D semiconductor or insulator", "host": "monolayer MoS₂ (2H)", "formula": "MoS2", "defect": "a vacancy on a site of S beside a vacancy on a site of S in the same plane of atoms", "symbol": "v_S–v_S", "series": ["Atoms on a site of S, beside a vacancy on a site of S in the same plane of atoms, in monolayer MoS₂, with what is put in changing", "Monolayers with a vacancy on the site of an anion beside a vacancy on the site of an anion in the same plane of atoms, with the host changing"], "method": "Plane-wave PAW DFT in our DFT code, on a free-standing monolayer that repeats only in its plane, with no symmetry and no vibrations. r²SCAN+rVV10 made 68 rough relaxations in a cell of 48 sites at one k-point, from different sites, remade bonds, random moves and net spins, and from the lowest neutral shapes among 120 relaxations in the learned potential PET-MAD and in another. r²SCAN+rVV10 relaxed the lowest few at each charge in the main cell of 108 sites at Γ, and HSE06, which has no dispersion here, relaxed the lowest few of those, and each charge's shape at the next. r²SCAN+rVV10 also tried HSE06's lowest. rev-vdW-DF2 relaxed only r²SCAN+rVV10's lowest, or failing that HSE06's. Each of these three functionals has its own lattice, which is held. Forces were brought under 0.025 eV/Å. The charges from −2 to +2 were tried. The screened hybrid is a single point on HSE06's structure. It is r²SCAN with a share of exact exchange that follows the sheet's calculated screening, from 6% at short range to 100% at long range. Spin–orbit coupling is only in the values that name it, which are single points with any moment along the normal. Each listed charge's lowest state in the main cell was tested by our DFT code's search for lower electronic states. A charged cell is corrected to a lone defect by our own form of the dielectric-slab correction (after Komsa and others, Phys. Rev. X 4, 031044), with r²SCAN+rVV10's static polarisabilities and the far atoms' potentials.", "lab_check_and_known_error": "This kind missed its lab check for levels, sites and ionisation energies, and passed it for the type of doping. The levels were measured by tunnelling in Mo and W dichalcogenides on substrates, while these sheets are free, and are themselves uncertain by 0.1 to 0.35 eV. With spin–orbit shifts added, HSE06's one-electron levels missed 21 measured depths by 0.30 eV on average (14% of the gap, against a mark of 10%), mostly by being shallower, and ordered 87% of clearly different pairs rightly. Its charge transition levels missed 12 by 0.29 eV (15%), the screened hybrid's by 0.27 (14%), and both ordered only 55% rightly. HSE06 had the measured type of doping in 24 of 26 cases, and the site, shape or spin in 10 of 14, some of them measured on thicker crystals, and two hosts' ionisation energies missed by 3% on average. Before doubtful measurements were set aside those were 25 of 29, 10 of 15 and, for three hosts, 6%. No formation energy was checked against a measurement. In r²SCAN+rVV10, and mostly in Mo and W dichalcogenides, a cell about twice as large moved formation energies and levels by 0.02 eV on average (under 1% of the mean energy or gap), though a shallow carrier's can move by 0.2. In that functional VASP repeated 49 formation energies to 0.02 eV on average (0.7% of their mean size), and 99 levels to under 0.01 eV (0.3% of the gap). In 59 cases from across this kind, a search with three times the starts found an HSE06 state that was over 0.1 eV lower (4% of a typical gap) at 10 of 195 charges, by up to 0.85 eV, though at none in a Mo or W dichalcogenide.", "definitions": "A defect counts as named while its guests stay near their sites and no other atom leaves its own by most of a bond. Other defects of the same atoms, such as swaps, weren't searched in full. Charge transition levels are thermodynamic, between the lowest shapes and spins found at each charge, and include the weakly screened energy of charging a sheet in vacuum. Of the band gaps, only the screened hybrid's and G₀W₀'s have that energy too, so a level just beyond another method's edge (a negative depth) can be inside a free sheet's gap. The screened hybrid's depths can be a few tenths of an eV too large, as its gap is mostly wider than G₀W₀'s and lacks spin–orbit coupling. A substrate or a dielectric would narrow the gap, and make donors and acceptors shallower. A carrier spreads over the cell if its mean weight on the outer half of the atoms is over 60% of that on all. A charge that is only such a carrier isn't counted, and a method that doesn't hold a charge has no value for its levels. A defect that is positive at mid-gap acts as a donor, and one that is negative as an acceptor, while a neutral one may still be a deep trap. There two charges are given where a level lies within 0.1 eV, and a neutral defect's spread carrier counts as given up. The screening length is 2π times the in-plane polarisability. One-electron levels are Kohn–Sham eigenvalues above that method's valence band, aligned by the far atoms with no charge correction. They're among the ten bands on either side of the last filled one, less those that spread over the cell. Without spin or spin–orbit coupling each holds two electrons. HSE06's solid reservoirs have r²SCAN+rVV10's cells, which are scaled to its own minimum unless they hold layers, chains or molecules. In a limit that is rich in one of the host's elements, the monolayer sets the other's, and no further compound is considered. A method in which the monolayer is unstable against its elements has no such limits. Heights count from the bent sheet, and nearest atoms are in Å from the defect's middle, with z along the normal. Moments are Hirshfeld's. A small v is a vacancy.", "notes": ["v_S–v_S(-2) has another spin within 0.05 eV in HSE06, so its spin is undecided.", "In HSE06 the level to the charge +2 lies well inside the valence band, and isn't listed."], "host_values": {"lattice_constants_Å": {"HSE06": [3.15], "r²SCAN+rVV10": [3.172], "rev-vdW-DF2": [3.17]}, "bonds_in_HSE06_Å": {"Mo–S": [2.39]}, "band_gap_eV": {"HSE06": 2.22, "screened hybrid": 2.75, "r²SCAN+rVV10": 1.77, "rev-vdW-DF2": 1.73, "r²SCAN+rVV10 with spin–orbit coupling": 1.73, "G₀W₀ from r²SCAN, on HSE06's structure": 2.49}, "valence_band_from_the_vacuum_eV": {"HSE06": -6.38, "screened hybrid": -6.66, "r²SCAN+rVV10": -6.16, "rev-vdW-DF2": -6.16, "r²SCAN+rVV10 with spin–orbit coupling": -6.12}, "static_screening_length_in_r²SCAN+rVV10_Å": 42.2, "formation_energy_eV_per_formula_unit": {"HSE06": -2.92, "r²SCAN+rVV10": -2.78, "rev-vdW-DF2": -2.68}}, "formation_energy_when_neutral_eV": {"from α-S": {"HSE06": 5.77, "r²SCAN+rVV10": 5.86, "rev-vdW-DF2": 5.62}, "Mo-rich": {"HSE06": 2.85, "r²SCAN+rVV10": 3.09, "rev-vdW-DF2": 2.94}, "S-rich": {"HSE06": 5.77, "r²SCAN+rVV10": 5.86, "rev-vdW-DF2": 5.62}}, "energy_to_part_it_into_its_two_neutral_defects_eV": {"HSE06": 0.05, "r²SCAN+rVV10": 0.06, "rev-vdW-DF2": 0.04}, "charge_with_the_Fermi_level_at_mid_gap": {"HSE06": "0", "screened hybrid": "0", "r²SCAN+rVV10": "0", "rev-vdW-DF2": "0"}, "charges_stable_within_the_gap": {"HSE06": [0, -1], "screened hybrid": [1, 0, -1]}, "charge_transition_levels": [{"transition": "(+1/0)", "from_the_vacuum_eV": {"HSE06": -6.48, "screened hybrid": -6.46}, "above_the_valence_band_eV": {"HSE06": -0.1, "screened hybrid": 0.19}, "below_the_conduction_band_eV": {"HSE06": 2.32, "screened hybrid": 2.56}}, {"transition": "(0/-1)", "from_the_vacuum_eV": {"HSE06": -4.73, "screened hybrid": -4.72, "r²SCAN+rVV10": -4.73, "rev-vdW-DF2": -4.69, "r²SCAN+rVV10 with spin–orbit coupling": -4.72}, "above_the_valence_band_eV": {"HSE06": 1.64, "screened hybrid": 1.94, "r²SCAN+rVV10": 1.43, "rev-vdW-DF2": 1.47, "r²SCAN+rVV10 with spin–orbit coupling": 1.4}, "below_the_conduction_band_eV": {"HSE06": 0.58, "screened hybrid": 0.82, "r²SCAN+rVV10": 0.33, "rev-vdW-DF2": 0.25, "r²SCAN+rVV10 with spin–orbit coupling": 0.33}}, {"transition": "(-1/-2)", "from_the_vacuum_eV": {"HSE06": -3.82, "screened hybrid": -3.8, "r²SCAN+rVV10": -3.82, "rev-vdW-DF2": -3.8, "r²SCAN+rVV10 with spin–orbit coupling": -3.81}, "above_the_valence_band_eV": {"HSE06": 2.56, "screened hybrid": 2.86, "r²SCAN+rVV10": 2.34, "rev-vdW-DF2": 2.36, "r²SCAN+rVV10 with spin–orbit coupling": 2.31}, "below_the_conduction_band_eV": {"HSE06": -0.33, "screened hybrid": -0.1, "r²SCAN+rVV10": -0.58, "rev-vdW-DF2": -0.64, "r²SCAN+rVV10 with spin–orbit coupling": -0.58}}], "agreement_of_the_methods": "HSE06, r²SCAN+rVV10 and rev-vdW-DF2 agree on the sign of the formation energy from the elements, and span 0.24 eV, or 4% of the largest. HSE06, screened hybrid, r²SCAN+rVV10 and rev-vdW-DF2 agree on its charge at mid-gap. From the vacuum, the 2 functionals' (+1/0) levels span 0.02 eV, or 1% of HSE06's gap. From the vacuum, the 4 functionals' (0/-1) levels span 0.04 eV, or 2% of HSE06's gap. From the vacuum, the 4 functionals' (-1/-2) levels span 0.02 eV, or 1% of HSE06's gap.", "states": [{"charge": 1, "method": "HSE06", "net_spin_μB": 1, "structure": "A site of S is empty, and around it Mo–Mo is 3.01, 3.05 and 3.13 Å, against 3.15 Å in the perfect sheet. A site of S is empty, and around it Mo–Mo is 3.01, 3.05 and 3.13 Å, against 3.15 Å in the perfect sheet. The two sites are 3.15 Å apart, in one plane of atoms.", "largest_moments_μB": ["Mo 0.16", "Mo 0.16", "Mo -0.15", "Mo 0.15", "Mo 0.15", "Mo 0.11"], "one_electron_levels_in_the_gap_eV": {"HSE06": ["1.40: up, empty, 70% on Mo, 30% on S", "1.50: up, empty, 72% on Mo, 28% on S", "1.91: up, empty, 72% on Mo, 28% on S", "1.95: up, empty, 76% on Mo, 24% on S", "0.40: down, empty, 66% on Mo, 34% on S", "1.62 (×2): down, empty, 70% on Mo, 30% on S", "2.01: down, empty, 73% on Mo, 27% on S", "2.10: down, empty, 78% on Mo, 22% on S"]}, "charge_correction_eV": 0.75, "nearest_atoms": ["Mo 0.80 -3.15 -0.11", "Mo -2.33 2.27 -0.11", "Mo 2.29 -0.48 -0.18", "Mo 0.72 2.22 -0.18", "Mo -0.72 -0.41 -0.20", "S 2.11 1.22 1.43", "S -2.17 -1.25 1.44", "S 3.81 -1.36 1.44", "S 0.73 3.98 1.44", "S -3.83 1.37 1.49", "S -0.73 -4.01 1.49", "S -2.32 4.04 1.47", "S 2.34 -4.02 1.47", "S -0.83 1.36 -1.71", "S 0.77 -1.40 -1.72"]}, {"charge": 0, "method": "HSE06", "net_spin_μB": 0, "structure": "A site of S is empty, and around it Mo–Mo is 2.98, 3.02 and 3.10 Å, against 3.15 Å in the perfect sheet. A site of S is empty, and around it Mo–Mo is 2.98, 3.02 and 3.10 Å, against 3.15 Å in the perfect sheet. The two sites are 3.15 Å apart, in one plane of atoms.", "one_electron_levels_in_the_gap_eV": {"HSE06": ["0.12: filled, 63% on Mo, 37% on S", "1.65 (×2): empty, 70% on Mo, 30% on S", "2.06: empty, 73% on Mo, 27% on S"], "r²SCAN+rVV10 with spin–orbit coupling": ["1.12 (×2): empty", "1.18 (×2): empty", "1.51 (×2): empty", "1.60 (×2): empty"]}, "nearest_atoms": ["Mo 0.80 -3.12 -0.14", "Mo -2.30 2.25 -0.14", "Mo 0.71 2.21 -0.19", "Mo 2.27 -0.49 -0.19", "Mo -0.71 -0.41 -0.22", "S 2.12 1.22 1.42", "S -2.16 -1.25 1.43", "S 3.80 -1.36 1.43", "S 0.72 3.97 1.43", "S -0.72 -3.99 1.48", "S -3.82 1.37 1.48", "S -2.30 4.02 1.46", "S 2.33 -4.01 1.46", "S 0.76 -1.39 -1.75", "S -0.82 1.35 -1.75"]}, {"charge": -1, "method": "HSE06", "net_spin_μB": 1, "structure": "A site of S is empty, and around it Mo–Mo is 2.92, 3.02 and 3.16 Å, against 3.15 Å in the perfect sheet. A site of S is empty, and around it Mo–Mo is 2.92, 3.03 and 3.16 Å, against 3.15 Å in the perfect sheet. The two sites are 3.15 Å apart, in one plane of atoms.", "largest_moments_μB": ["Mo 0.48", "Mo 0.44", "Mo 0.39", "Mo -0.20", "Mo -0.18"], "one_electron_levels_in_the_gap_eV": {"HSE06": ["0.11: up, filled, 64% on Mo, 36% on S", "0.93: up, filled, 72% on Mo, 28% on S", "1.85: up, empty, 72% on Mo, 28% on S", "2.18: up, empty, 75% on Mo, 25% on S", "0.01: down, filled, 74% on Mo, 26% on S", "0.25: down, filled, 66% on Mo, 34% on S", "1.99: down, empty, 70% on Mo, 30% on S", "2.07: down, empty, 70% on Mo, 30% on S"], "r²SCAN+rVV10 with spin–orbit coupling": ["0.02: filled", "0.12: filled", "0.21: filled", "0.94: filled", "1.36: empty", "1.46: empty", "1.52: empty", "1.65: empty"]}, "charge_correction_eV": 0.75, "nearest_atoms": ["Mo 2.27 -0.51 -0.21", "Mo 0.70 2.21 -0.21", "Mo -0.65 -0.38 -0.22", "Mo 0.83 -3.16 -0.18", "Mo -2.33 2.30 -0.18", "S 2.08 1.20 1.42", "S -2.13 -1.23 1.42", "S 0.71 3.97 1.42", "S 3.79 -1.38 1.42", "S -0.70 -3.99 1.46", "S -3.81 1.39 1.46", "S 2.34 -4.02 1.45", "S -2.31 4.04 1.44", "S 0.77 -1.41 -1.76", "S -0.84 1.37 -1.76"]}, {"charge": -2, "method": "HSE06", "net_spin_μB": 2, "structure": "A site of S is empty, and around it Mo–Mo is 2.92, 3.12 and 3.16 Å, against 3.15 Å in the perfect sheet. A site of S is empty, and around it Mo–Mo is 2.92, 3.12 and 3.16 Å, against 3.15 Å in the perfect sheet. The two sites are 3.15 Å apart, in one plane of atoms.", "largest_moments_μB": ["Mo 0.63", "Mo 0.63", "Mo 0.21", "Mo 0.21", "Mo 0.20", "Mo -0.05", "Mo -0.05"], "one_electron_levels_in_the_gap_eV": {"HSE06": ["0.08: up, filled, 72% on Mo, 28% on S", "0.15: up, filled, 65% on Mo, 35% on S", "1.03: up, filled, 74% on Mo, 26% on S", "1.11: up, filled, 71% on Mo, 29% on S", "0.04: down, filled, 63% on Mo, 37% on S", "0.14: down, filled, 68% on Mo, 32% on S", "0.31: down, filled, 76% on Mo, 24% on S", "0.58: down, filled, 69% on Mo, 31% on S", "2.18: down, empty, 71% on Mo, 29% on S"], "r²SCAN+rVV10 with spin–orbit coupling": ["0.04: filled", "0.10 (×2): filled", "0.14: filled", "0.20: filled", "0.30: filled", "0.47: filled", "1.08: filled", "1.13: filled", "1.67: empty"]}, "charge_correction_eV": 3.03, "nearest_atoms": ["Mo -0.65 -0.37 -0.19", "Mo 2.27 -0.43 -0.25", "Mo 0.76 2.18 -0.25", "Mo 0.80 -3.18 -0.19", "Mo -2.36 2.28 -0.19", "S 2.12 1.22 1.43", "S -2.13 -1.23 1.43", "S 3.77 -1.34 1.39", "S 0.72 3.94 1.39", "S -3.82 1.38 1.47", "S -0.71 -4.00 1.47", "S -2.32 4.02 1.44", "S 2.32 -4.02 1.44", "S 0.76 -1.39 -1.76", "S -0.83 1.36 -1.76"], "next_states_found": [{"higher_by_eV": {"HSE06": 0.01}, "net_spin_μB": 0, "structure": "A site of S is empty, and around it Mo–Mo is 2.97, 3.13 and 3.15 Å, against 3.15 Å in the perfect sheet. A site of S is empty, and around it Mo–Mo is 2.97, 3.13 and 3.15 Å, against 3.15 Å in the perfect sheet. The two sites are 3.15 Å apart, in one plane of atoms. Its moments are opposed (a broken-symmetry state), so this isn't a true gap between multiplets."}, {"higher_by_eV": {"HSE06": 0.18}, "net_spin_μB": 0, "structure": "A site of S is empty, and around it Mo–Mo is 3.05, 3.08 and 3.14 Å, against 3.15 Å in the perfect sheet. A site of S is empty, and around it Mo–Mo is 3.05, 3.08 and 3.14 Å, against 3.15 Å in the perfect sheet. The two sites are 3.15 Å apart, in one plane of atoms."}]}], "run_times": ["r²SCAN+rVV10 single point in our DFT code (48 atoms): 16 s on 4 vCPUs (AMD EPYC).", "r²SCAN+rVV10 rough relaxations of the search, up to eight in turn, in our DFT code, 16 runs (46 atoms): 16 to 592 s each on 4 vCPUs (AMD EPYC, Intel Xeon).", "relaxations with a learned potential, and not DFT (46 atoms): 8 s on one shared H100.", "relaxations with the learned potential PET-MAD, and not DFT (46 atoms): 108 s on 16 vCPUs (AMD EPYC).", "r²SCAN+rVV10 single point in our DFT code, 5 runs (106 to 108 atoms): 24 to 53 s each on 16 vCPUs (AMD EPYC).", "r²SCAN+rVV10 relaxation in our DFT code, 10 runs (106 atoms): 25 to 451 s each on 16 vCPUs (AMD EPYC, Intel Xeon).", "HSE06 single point in our DFT code (108 atoms): 13 s on one H200.", "HSE06 relaxation in our DFT code, 6 runs (106 atoms): 60 to 350 s each on 16 vCPUs (AMD EPYC, Intel Xeon).", "HSE06 search for a lower electronic state in our DFT code (106 atoms): 2,644 s on 32 vCPUs (Intel Xeon).", "screened hybrid single point in our DFT code (108 atoms): 22 s on one H200.", "screened hybrid single point with a search for a lower electronic state in our DFT code (106 atoms): 51 s on one H100.", "rev-vdW-DF2 single point in our DFT code (108 atoms): 21 s on 16 vCPUs (AMD EPYC).", "rev-vdW-DF2 relaxation with a search for a lower electronic state in our DFT code, 5 runs (106 atoms): 37 to 137 s each on 16 vCPUs (AMD EPYC, Intel Xeon).", "HSE06 search for a lower electronic state in our DFT code, 4 runs (106 atoms): 738 to 1,153 s each on 16 vCPUs (AMD EPYC).", "screened hybrid single point with a search for a lower electronic state in our DFT code, 4 runs (106 atoms): 690 to 2,510 s each on 16 vCPUs (AMD EPYC).", "r²SCAN+rVV10 search for a lower electronic state in our DFT code, 4 runs (106 atoms): 133 to 1,761 s each on 16 vCPUs (AMD EPYC, Intel Xeon).", "r²SCAN+rVV10 spin–orbit single point in our DFT code (108 atoms): 10 s on one H200.", "r²SCAN+rVV10 spin–orbit single point with a search for a lower electronic state in our DFT code, 3 runs (106 atoms): 111 to 379 s each on 32 vCPUs (AMD EPYC).", "HSE06 search for a lower electronic state in our DFT code (106 atoms): 102 s on one H100."]}